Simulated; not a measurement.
{"formula": "Ba2NiF6", "space_group": "I4/mmm", "property": "surface energy and band edges", "of": {"face": "(1 0 1)", "termination": "half a plane of F, with Ba at 0.59 Å beneath it as cut"}, "method": {"name": "r²SCAN+U (U = 2.4 eV on Ni) on a slab, with HSE06 for the band edges that are marked so", "program": "dft", "known_error": "Magnets with a gap are untested, and on ten faces of other crystals ionisation energies were on average 0.8 eV too low in r²SCAN and 0.4 eV off in HSE06, and up to 1.7 and 1.1 too low. No slab in those tests had a U."}, "notes": ["The slab was started in the crystal's magnetic order, and no other was tried at the face.", "The band edges are the crystal's own, and leave out the face's states in the gap.", "The moments are sizes, for each element's outermost atoms, however deep those lie. Each is within a sphere whose radius is about 0.4 of its atom's shortest bond, so a change in that bond at the face changes the value by that alone.", "The cut leaves half of one plane on each side, and a face that ends in a whole plane can have very different values.", "The cut breaks 29.5 Ba–F (2.60 to 3.17 Å) and 2.9 Ni–F (2.04 Å) bonds per nm², for the two new faces together.", "With a U, the d or f electrons at a face may have several states, and no other was sought.", "The slab is bare and stoichiometric. A learned potential (PET-OMat) chose its cut and starting positions, from which r²SCAN+U relaxed it, with its middle held. A reconstruction may have been missed.", "The remaining notes are on the crystal's structure and ground state.", "A real form can lie above another if it is made at high pressure or temperature. DFT can also misrank two forms, as r²SCAN puts rutile above anatase, and hcp Co above bcc.", "In our tests on five chlorides and bromides, the gap in r²SCAN with a U was up to 1.5 eV too narrow. We have tested no fluoride, whose gap may be several eV too narrow.", "r²SCAN+U can choose the wrong magnetic order, or give one to a crystal that really has none."], "caution": "Some of these results are doubtful; see the notes after them.", "structure": {"cell": {"a": 4.075, "c": 16.151}, "sites": [["Ba", "4e", 0, 0, 0.3499], ["Ni", "2a", 0, 0, 0], ["F", "4c", 0, 0.5, 0], ["F", "4d", 0, 0.5, 0.25], ["F", "4e", 0, 0, 0.1201]], "relaxed_in": "r²SCAN+U (U = 2.4 eV on Ni)", "starting_structure": "a calculated one from the Materials Project", "slab": {"atoms": 90, "thickness_A": 19.8, "surface_cell": {"a": 8.15, "b": 8.57, "gamma": 103.7}}}, "values": {"surface_energy_J_per_m2": 0.64, "ionisation_energy_eV": 7.23, "electron_affinity_eV": 2.2, "ionisation_energy_hse06_eV": 7.89, "electron_affinity_hse06_eV": 1.67, "gap_at_face_eV": 4.0, "filled_surface_states_above_valence_top_eV": 0.19, "empty_surface_states_below_conduction_bottom_eV": 0.83, "tensile_surface_stress_averaged_over_directions_N_per_m": -0.1, "outer_atoms_move_out_from_slab_middle_A": {"F": -0.17}, "moment_within_spheres_of_topmost_atoms_μB": {"Ni": 1.7}, "their_moment_within_spheres_in_the_crystal_μB": {"Ni": 1.72}}, "ground_state": {"method": "r²SCAN+U", "program": "dft", "energy_above_hull_meV_per_atom": 6, "magnetic_order": "antiferromagnetic"}, "notes_on_the_results": {"notes": ["Relaxing moves F atoms by up to 2.5 Å, so the values are of a face that has rearranged, and may no longer end as it was cut.", "Relaxed in a learned potential, the crystal itself gains a little by distorting, which may have lowered this surface energy by up to 0.04 J/m².", "The surface stress isn't converged with thickness: a thinner slab gives 0.1 N/m.", "The remaining notes are on the crystal's structure and ground state.", "The crystal lies 6 meV per atom above another structure of this formula, one from our own calculations in space group P-3m1."]}, "run_times": {"this_property": ["The learned potential PET-OMat, first guess at the structure, which DFT may not use (18 atoms): 12 s on 4 vCPUs (AMD EPYC).", "The learned potential PET-OMat, screening and relaxations of candidate slabs, 4 runs: from 1.7 min (at most 96 atoms, 1 face) to 5.7 min (at most 96 atoms, 8 faces) on 16 vCPUs (AMD EPYC), summing to 16 min.", "r²SCAN+U relaxation in a fixed cell, 8 runs (spin-polarised, cell with vacuum): from 30 s (54 atoms, 9 k-points, 3 steps) to 3.2 min (108 atoms, 4 k-points, 7 steps) on 16 vCPUs (AMD EPYC), summing to 9.3 min.", "r²SCAN+U single point, 13 runs (spin-polarised, cell with vacuum): from 18 s (36 atoms, 9 k-points) to 2.8 min (108 atoms, 6 k-points) on 16 vCPUs (AMD EPYC), summing to 13 min.", "r²SCAN+U single point, 4 runs (spin-polarised): from 27 s (18 atoms, 63 k-points) to 42 s (36 atoms, 9 k-points, cell with vacuum) on 4 vCPUs (AMD EPYC), summing to 2.3 min.", "r²SCAN+U single point with band energies, 4 runs (spin-polarised, cell with vacuum): from 1.7 min (54 atoms, 16 k-points, bands at 28 k-points) to 5.0 min (108 atoms, 6 k-points, bands at 17 k-points) on 16 vCPUs, summing to 13 min.", "r²SCAN+U single point with band energies, 2 runs (18 atoms, bands at 1 k-point, spin-polarised): 15 s (24 k-points) and 20 s (36 k-points) on 4 vCPUs (AMD EPYC).", "HSE06 single point with band energies (18 atoms, 24 k-points, bands at 3 k-points, spin-polarised): 31 s on 16 vCPUs (AMD EPYC).", "HSE06 single point, 4 runs (spin-polarised, cell with vacuum): from 1.9 min (36 atoms, 9 k-points) to 5.8 min (72 atoms, 4 k-points) on 16 vCPUs (AMD EPYC), summing to 14 min.", "Together these used 17 vCPU-hours.", "These runs were for 4 cuts of its faces together."]}}